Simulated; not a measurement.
{"material": "HfCoP", "space_group": "Pnma (62)", "method": "Plane-wave PAW DFT in our DFT code, on a perfect, fully ordered crystal, which may really be disordered, or stable only at another pressure or temperature. The main method, r²SCAN, relaxed it at 0 K within its space group, and searched its primitive cell for a lower electronic or magnetic state. Its Fermi surface is in r²SCAN, PBEsol, LAK (the meta-GGA of Lebeda, Aschebrock and Kümmel), HSE06 and r²SCAN with spin–orbit coupling, all from that structure and any moments, with no further search. Spin–orbit coupling is left out unless it's named. The interpolated bands were cut into sheets at a row of energies, for a thermal mean at 295 K, and Chambers's formula was summed over the electrons' semiclassical orbits on them, without magnetic breakdown. Except in any section on phonons, the scattering isn't calculated. Every state is assumed to have either the same mean free path λ or the same relaxation time, whose size then cancels from the weak-field Hall coefficient.", "definitions": "The Hall tensor R is that of E = (R B) × J, and is negative for electrons. Its mean is a third of its trace. The Hall density is 1/|eR|, from that mean, and counts the carriers only for a single round pocket. ρλ is the resistivity times an equal path, and its mean is that of the mean conductivity. The Hall mobility is the size of the mean R over the mean resistivity, so in an anisotropic metal it mixes directions. It's left out where the anisotropy is extreme, or puts it above the mobility for every choice of axes. The ballistic conductance is per area of the named plane. x lies along a, y in the plane of a and b, and z at right angles to both.", "tests": "Our tests, as shares of a Hall tensor's largest component (or of 0.5e-10 m³/C, if that is more), for assumed scattering: in the main method, finer meshes and sheets moved about 4,000 metals' tensors at 0 K by a median 0.3%, about one in 100 by over 10%, and the worst by 56%. Our own sum over the triangles stands in for the orbits where the usual sheets failed, where ρλ differs over tenfold between directions, or where the tensors at 0 and 295 K lie very far apart. In PBEsol, VASP with BoltzTraP2 repeated 131 cells of up to 8 atoms within a median 2.5% for equal paths and 5% for equal times, though a tenth were over about 20% off, and the worst 73%. The finer settings moved the mean transverse magnetoresistance at 100 T nm by a median 0.3% of itself and up to 20%, where it's over 0.001%. HSE06's k-mesh is twice as coarse as the others', and neither it nor the phonons' meshes were tested.", "lab_check": "Our Hall coefficients missed their lab check, which was fixed beforehand for equal paths. In 15 nonmagnetic compounds at room temperature, two of them silicides and none an aluminide, the main method's differed from the measured ones by a median 59%, with one sign wrong, and 5 of 14 elements' signs were wrong too. For equal times the compounds' differed by 57%, with no sign wrong. With the phonons' own scattering they differed by 39%, with no sign wrong, in the 14 that gave a value. Most of the measurements are of films or were read off figures, and three doubtful ones were left out. Other studies of three of our worst misses, which we looked for only afterwards, differ from those used by up to tenfold and lie nearer to ours, so these figures may overstate our errors up to twofold.", "series": ["Crystals in Pnma with 4 Co, 4 P and 4 X in the primitive cell: Hall coefficients", "Crystals in Pnma with 4 Hf, 4 P and 4 X in the primitive cell: Hall coefficients"], "doubts": ["Some of these results are doubtful; see the notes after them."], "with_the_phonons'_scattering": "Its phonons weren't calculated, so its stability is unchecked too.", "Hall_coefficient_at_295_K_for_assumed_scattering_1e-10_m3_C": {"r²SCAN": {"equal_mean_free_paths": {"field along a": -198.0, "field along b": 26.8, "field along c": 130.0, "mean": -13.6}, "equal_relaxation_times": {"field along a": -235.0, "field along b": 10.4, "field along c": 123.0, "mean": -33.7}}, "PBEsol": {"equal_mean_free_paths": {"field along a": -170.0, "field along b": 23.2, "field along c": 120.0, "mean": -9.0}, "equal_relaxation_times": {"field along a": -202.0, "field along b": 7.21, "field along c": 111.0, "mean": -28.0}}, "LAK": {"equal_mean_free_paths": {"field along a": -201.0, "field along b": 34.9, "field along c": 126.0, "mean": -13.2}, "equal_relaxation_times": {"field along a": -256.0, "field along b": 15.5, "field along c": 117.0, "mean": -41.1}}, "HSE06": {"equal_mean_free_paths": {"field along a": -316.0, "field along b": 27.7, "field along c": 176.0, "mean": -37.6}, "equal_relaxation_times": {"field along a": -333.0, "field along b": 22.6, "field along c": 180.0, "mean": -43.4}}, "r²SCAN with spin–orbit coupling": {"equal_mean_free_paths": {"field along a": -215.0, "field along b": 26.9, "field along c": 130.0, "mean": -19.3}, "equal_relaxation_times": {"field along a": -223.0, "field along b": 18.1, "field along c": 141.0, "mean": -21.3}}}, "its_mean_for_equal_paths": {"sign": "All 5 methods with a value have it negative, though they share that assumption.", "range_across_methods_1e-10_m3_C": 28.6, "as_percent_of_their_mean_size": 150.0}, "from_that_mean": {"HSE06": {"sign": "as of electrons", "Hall_density_1e22_per_cm3": 0.166, "Hall_density_per_atom": 0.0222, "Hall_mobility_for_each_nm_of_path_cm2_V_s": 1.96}}, "by_band_in_r²SCAN_for_equal_paths": {"about": "The bands near the Fermi level, upwards in energy, but for those with next to no part. Two that a screw axis sticks together on a face of the zone count as one.", "bands": [{"percent_of_the_conductivity": 44.8, "part_of_the_mean_Hall_coefficient_1e-10_m3_C": 107.0}, {"percent_of_the_conductivity": 55.2, "part_of_the_mean_Hall_coefficient_1e-10_m3_C": -120.0}]}, "magnetoresistance": {"about": "The rise of the resistivity in a field, in % and to no finer than 0.001, for equal paths. It depends only on the field times the path. A mean is over fields and currents along x, y and z. These values have no lab check.", "transverse_mean": {"r²SCAN": {"100 T nm": 4.4, "1000 T nm": 160.0}, "PBEsol": {"100 T nm": 3.9, "1000 T nm": 150.0}, "LAK": {"100 T nm": 4.7, "1000 T nm": 160.0}, "HSE06": {"100 T nm": 5.7, "1000 T nm": 210.0}, "r²SCAN with spin–orbit coupling": {"100 T nm": 4.9, "1000 T nm": 170.0}}, "longitudinal_mean": {"r²SCAN": {"100 T nm": 0.94, "1000 T nm": 16.0}, "PBEsol": {"100 T nm": 0.86, "1000 T nm": 15.0}, "LAK": {"100 T nm": 1.0, "1000 T nm": 18.0}, "HSE06": {"100 T nm": 0.9, "1000 T nm": 15.0}, "r²SCAN with spin–orbit coupling": {"100 T nm": 0.78, "1000 T nm": 12.0}}, "in_r²SCAN_at_100_T_nm": {"field along x": {"current along x": 1.4, "current along y": 4.6, "current along z": 8.6}, "field along y": {"current along x": 1.7, "current along y": 0.4, "current along z": 1.3}, "field along z": {"current along x": 6.1, "current along y": 4.3, "current along z": 1.0}}}, "Fermi_surface": {"r²SCAN": {"rho_lambda_1e-16_ohm_m2": {"along a": 212.0, "along b": 109.0, "along c": 164.0, "mean": 150.0}, "mean_speed_1e5_m_s": 2.69, "ballistic_conductance_1e15_S_m2": {"(001)": 0.0454, "(100)": 0.039, "(010)": 0.0606, "(110)": 0.0566, "(101)": 0.0449, "(011)": 0.0583, "(111)": 0.0554}}, "PBEsol": {"rho_lambda_1e-16_ohm_m2": {"along a": 193.0, "along b": 104.0, "along c": 145.0, "mean": 138.0}, "mean_speed_1e5_m_s": 2.56, "ballistic_conductance_1e15_S_m2": {"(001)": 0.0506, "(100)": 0.0426, "(010)": 0.0645, "(110)": 0.0604, "(101)": 0.0496, "(011)": 0.0625, "(111)": 0.0595}}, "LAK": {"rho_lambda_1e-16_ohm_m2": {"along a": 217.0, "along b": 108.0, "along c": 172.0, "mean": 153.0}, "mean_speed_1e5_m_s": 2.67, "ballistic_conductance_1e15_S_m2": {"(001)": 0.0439, "(100)": 0.0382, "(010)": 0.0605, "(110)": 0.0565, "(101)": 0.0433, "(011)": 0.0579, "(111)": 0.055}}, "HSE06": {"rho_lambda_1e-16_ohm_m2": {"along a": 271.0, "along b": 127.0, "along c": 244.0, "mean": 192.0}, "mean_speed_1e5_m_s": 3.65, "ballistic_conductance_1e15_S_m2": {"(001)": 0.0323, "(100)": 0.0303, "(010)": 0.0503, "(110)": 0.0466, "(101)": 0.0334, "(011)": 0.0474, "(111)": 0.0448}}, "r²SCAN with spin–orbit coupling": {"rho_lambda_1e-16_ohm_m2": {"along a": 214.0, "along b": 116.0, "along c": 188.0, "mean": 161.0}, "mean_speed_1e5_m_s": 2.53, "ballistic_conductance_1e15_S_m2": {"(001)": 0.0407, "(100)": 0.0381, "(010)": 0.0566, "(110)": 0.0532, "(101)": 0.0414, "(011)": 0.0543, "(111)": 0.0518}}}, "at_0_K": {"Hall_coefficient_1e-10_m3_C": {"r²SCAN": {"equal_mean_free_paths": {"field along a": -435.0, "field along b": -6.2, "field along c": 162.0, "mean": -93.1}, "equal_relaxation_times": {"field along a": -411.0, "field along b": 1.24, "field along c": 162.0, "mean": -82.5}}, "PBEsol": {"equal_mean_free_paths": {"field along a": -356.0, "field along b": -6.24, "field along c": 146.0, "mean": -72.3}, "equal_relaxation_times": {"field along a": -333.0, "field along b": -0.657, "field along c": 142.0, "mean": -63.9}}, "LAK": {"equal_mean_free_paths": {"field along a": -547.0, "field along b": 19.8, "field along c": 185.0, "mean": -114.0}, "equal_relaxation_times": {"field along a": -530.0, "field along b": 8.62, "field along c": 172.0, "mean": -116.0}}, "HSE06": {"equal_mean_free_paths": {"field along a": -646.0, "field along b": 19.0, "field along c": 191.0, "mean": -145.0}, "equal_relaxation_times": {"field along a": -619.0, "field along b": 13.9, "field along c": 209.0, "mean": -132.0}}, "r²SCAN with spin–orbit coupling": {"equal_mean_free_paths": {"field along a": -443.0, "field along b": -27.1, "field along c": 159.0, "mean": -103.0}, "equal_relaxation_times": {"field along a": -326.0, "field along b": -0.895, "field along c": 194.0, "mean": -44.3}}}, "largest_change_of_a_component_with_finer_meshes_and_sheets_in_r²SCAN": {"equal_mean_free_paths": {"1e-10_m3_C": 0.29, "percent_of_the_largest_component": 0.1}, "equal_relaxation_times": {"1e-10_m3_C": 0.33, "percent_of_the_largest_component": 0.1}}}, "copper_calculated_likewise": {"Hall_coefficient_at_295_K_1e-10_m3_C": {"with_the_phonons'_scattering": {"r²SCAN": -0.399, "PBEsol": -0.389, "RPBE": -0.477}, "equal_mean_free_paths": {"r²SCAN": -0.357, "PBEsol": -0.358, "LAK": -0.35, "HSE06": -0.375}, "equal_relaxation_times": {"r²SCAN": -0.452, "PBEsol": -0.453, "LAK": -0.444, "HSE06": -0.472}}, "transverse_magnetoresistance_at_100_T_nm_percent": {"r²SCAN": 0.027, "PBEsol": 0.027, "LAK": 0.027, "HSE06": 0.028}}, "structure_in_r²SCAN": {"conventional_cell": {"lengths_A": [6.2399, 3.6523, 7.0484], "angles_deg": [90.0, 90.0, 90.0]}, "primitive_vectors_A": [[6.2399, 0.0, 0.0], [0.0, 3.6523, 0.0], [0.0, 0.0, 7.0484]], "fractional_sites": [["Hf", 0.0199, 0.25, 0.1832], ["Hf", 0.4801, 0.75, 0.6832], ["Hf", 0.9801, 0.75, 0.8168], ["Hf", 0.5199, 0.25, 0.3168], ["Co", 0.1382, 0.25, 0.5619], ["Co", 0.3618, 0.75, 0.0619], ["Co", 0.8618, 0.75, 0.4381], ["Co", 0.6382, 0.25, 0.9381], ["P", 0.273, 0.25, 0.8855], ["P", 0.227, 0.75, 0.3855], ["P", 0.727, 0.75, 0.1145], ["P", 0.773, 0.25, 0.6145]]}, "notes_on_the_results": {"doubts": ["In r²SCAN, LAK, HSE06 and r²SCAN with spin–orbit coupling its Fermi surface is small, so a slight shift of its bands or slight doping could change these values greatly.", "In r²SCAN its bands' parts of the mean Hall coefficient for equal paths nearly cancel, so unequal scattering could change even its sign."]}, "run_times": ["r²SCAN relaxation of the crystal, with a search for lower electronic states, in our DFT code (12 atoms): 190 s on 32 vCPUs (AMD EPYC).", "r²SCAN Fermi sheets at 295 K, with their orbits in a magnetic field, in our DFT code (12 atoms): 269 s on 16 vCPUs (AMD EPYC 9755).", "r²SCAN Fermi sheets at 0 K, with their orbits in a magnetic field, in our DFT code, 2 runs (12 atoms): 58 to 237 s each on 16 vCPUs (Intel Xeon).", "PBEsol Fermi sheets at 295 K, with their orbits in a magnetic field, in our DFT code (12 atoms): 131 s on 16 vCPUs (Intel Xeon).", "PBEsol Fermi sheets at 0 K, with their orbits in a magnetic field, in our DFT code (12 atoms): 19 s on 16 vCPUs (AMD EPYC).", "LAK Fermi sheets at 295 K, with their orbits in a magnetic field, in our DFT code (12 atoms): 230 s on 16 vCPUs (AMD EPYC 9755).", "LAK Fermi sheets at 0 K, with their orbits in a magnetic field, in our DFT code (12 atoms): 29 s on 16 vCPUs (AMD EPYC).", "HSE06 Fermi sheets at 295 K, with their orbits in a magnetic field, in our DFT code (12 atoms): 548 s on 16 vCPUs (Intel Xeon).", "HSE06 Fermi sheets at 0 K, with their orbits in a magnetic field, in our DFT code (12 atoms): 199 s on 16 vCPUs (AMD EPYC 9755).", "r²SCAN with spin–orbit coupling Fermi sheets at 295 K, with their orbits in a magnetic field, in our DFT code (12 atoms): 220 s on 16 vCPUs (AMD EPYC).", "r²SCAN with spin–orbit coupling Fermi sheets at 0 K, with their orbits in a magnetic field, in our DFT code (12 atoms): 611 s on 16 vCPUs (Intel Xeon)."]}